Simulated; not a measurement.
{"formula": "Cs4BaP6O18", "space_group": "P31c", "property": "band gap", "method": {"name": "HSE06, without phonons or spin–orbit coupling, but for the values that name the coupling", "program": "dft"}, "structure": {"cell": {"a": 11.588, "c": 9.12}, "sites": [["Cs", "2b", "1/3", "2/3", 0], ["Cs", "6c", 0.0075, 0.2368, 0.2396], ["Ba", "2b", "1/3", "2/3", 0.491], ["P", "6c", 0.0049, 0.5501, 0.7591], ["P", "6c", 0.0249, 0.7161, 0.5067], ["O", "6c", 0.0191, 0.6769, 0.1707], ["O", "6c", 0.0438, 0.8363, 0.9762], ["O", "6c", 0.0469, 0.6233, 0.9169], ["O", "6c", 0.1242, 0.5474, 0.7038], ["O", "6c", 0.1253, 0.5494, 0.2696], ["O", "6c", 0.1718, 0.7815, 0.4889]], "relaxed_in": "r²SCAN", "starting_structure": "a calculated one from the Materials Project"}, "values": {"band_gap_eV": 6.99, "gap_type": "direct", "valence_top_at": "Γ", "conduction_bottom_at": "Γ", "least_direct_gap_eV": 6.99, "band_gap_with_spin_orbit_eV": 6.98}, "ground_state": {"method": "r²SCAN", "program": "dft", "energy_above_hull_meV_per_atom": 0, "band_gap_eV": 5.93, "magnetic_order": "none"}, "notes_on_the_results": {"notes": ["The gap with spin–orbit coupling is HSE06's, less the 0.01 eV that the coupling takes from the gap in r²SCAN on this structure."], "on_the_method": {"known_error": "In our tests on 19 crystals other than halides to which it gave over 6 eV, HSE06 missed the measured gap, mostly an edge of absorption, by 0.65 eV on average, and was usually too narrow."}}, "run_times": {"this_property": ["HSE06 single point (58 atoms, 2×2×2 k-mesh): 26 s on 32 vCPUs (AMD EPYC).", "r²SCAN+SOC single point with band energies (58 atoms, 12 k-points, with a search for the band edges over many further k-points): 5.5 min on 16 vCPUs (AMD EPYC).", "Together these used 1.7 vCPU-hours.", "Of these, the runs added for a study of the band edges with spin–orbit coupling (methods run: r²SCAN+SOC) used 88 vCPU-minutes.", "A calculation may also rest on runs that weren't added for it."]}}